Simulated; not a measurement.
{"film": "amorphous In–Ga–Zn oxide (In:Ga:Zn = 3:2:1)", "defect": "one added H", "series": "Added H atoms in amorphous In–Ga–Zn oxide (In:Ga:Zn = 3:2:1), from site to site", "method": "Plane-wave PAW DFT in our DFT code, at the one k-point (¼, ¼, ¼) and at the film's own fixed lattice. r²SCAN found the structures, with the middle of a smooth cutoff at 330 eV in the searches and then at 540 eV. HSE06, DD-PBE0 and HISS are single points at those structures, at 510 eV. DD-PBE0 has 1/ε∞ = 0.267 of exact exchange, by the film's calculated ε∞, and HISS is a double range-separated hybrid. An even number of electrons was relaxed without spin, and then tested for a lower magnetic state in r²SCAN, but in the hybrids only at saddles with a narrow gap. \"HSE06, relaxed\" is no single point, but has each structure converged again in HSE06. At each charge DFT relaxed starting structures about the site, and for a full shell that stayed there a learned potential proposed more. The lowest form at the site was taken, which needn't be the lowest in the cell. Where hops were searched, it then settled, step by step, into any lower minimum that it reaches with its electrons kept, either over less than 0.2 eV or, if that minimum is no hop away, by a way no higher than its lowest hop. Values are for the settled form unless they say otherwise. H was searched throughout one sphere, of radius 3.5 Å about an O, so its forms lie at different places. At +1 it's a hydroxyl. At −1 it was searched as H⁻ on metal, and separately as a hydroxyl beside two electrons that metals trap within 4.2 Å of the H, and a level takes the lower of those in each method unless it says otherwise. That second search mostly began by drawing two metals together as the O between them made way. It had no learned potential, hops or settling, so how fast its form arises is unknown, and charge 0 wasn't started from it. A hop moves an O or H by over 1.5 Å to another site, or changes what an H is bonded to. It keeps any trapped electrons at every minimum and saddle on its way, and in r²SCAN has a barrier back of at least 0.15 eV. Its barrier is r²SCAN's highest saddle over the start, with no zero-point energy or correction for images. Where it has several, those within 0.1 eV of that one were tested too, and some lower ones, as where its prefactor is large. Its rate adds the waiting time over any of them that lengthens the wait by a quarter or more in some method. An untested one may still be the slowest. A rate is along that one way, and counts no time in any minimum but the start. A hop's end may fall further. A single hop may be undone, so these aren't the activation energies of diffusion. Climbing-image nudged elastic bands (NEBs) ran towards the likeliest neighbouring minima. A saddle was sought at each hump, and any that converged was relaxed down both sides, until saddles, or NEBs with no hump, joined the two ends, or a few rounds had run. The lowest hops found are given, with each sort of end in turn. Rates are from harmonic transition-state theory with quantum modes and no thermal expansion, times Skodje and Truhlar's tunnelling factor for a parabolic barrier. A prefactor is one saddle's rate divided by exp(−barrier/kT), so it includes the zero-point energy, which the barrier leaves out. Every method's rate has r²SCAN's prefactor, in which any other mode within 15 cm⁻¹ of zero counts as 15. The modes are the whole cell's, at the lower cutoff. Structures and charges are r²SCAN's. In, Ga and Zn count as bonded to O within 2.65, 2.35 and 2.5 Å, and to H within 2.45, 2.2 and 2.25. A bond to O is broken or made if it passes that by 0.15 Å on both sides. Coordinates are in Å from the O, the vacant site, the H or the middle of two H.", "film's_making": "The film is modelled by 8 cubic, periodic and stoichiometric cells of 174 atoms, with no surface and no hydrogen of their own. A learned potential cooled each from a melt, at 10 K/ps from 1,900 to 700 K, at no pressure. r²SCAN relaxed the cells to zero pressure, though a cube keeps a shear stress of about 1 GPa, and aged them: it put a vacancy (neutral, and +2) or a proton at each O, or a hydride beside each metal atom, relaxed, undid that and relaxed again, and kept any form that was over 0.04 eV lower with no O–O or metal–metal bond. A wider search can still find lower ones. A sputtered or ALD film isn't made so, and its structure may differ.", "known_errors": "At 34 sites r²SCAN's search was repeated with twice the effort and another seed. Of their 50 lowest barriers, 37 stayed within 0.05 eV. The rest moved by a median of 24%, and three several-fold, mostly as the defect began in another form. At the full cutoff and with opposite finite differences, 12 hops' r²SCAN prefactors moved by 0.08 of a decade (root mean square; 20%), but the harmonic approximation itself wasn't tested. Converged again in cells eight times as large, in r²SCAN at the lower cutoff, 61 barriers moved by 0.10 eV (root mean square; 12% of their mean), and most where the defect rearranges the film widely. Nine more had saddles whose filled level lay over r²SCAN's conduction edge or within 0.3 eV of it, and at least four of those ionised. Even with their electrons kept at the defect, the nine fell by 25% on average (17% in HSE06 at those structures), and two by over 75%. At the same structures, 31 r²SCAN barriers differed in VASP by 0.05 eV (root mean square; 6%). Against the RPA at the same structures, 36 barriers of defects with H were on average 12% lower in r²SCAN, and 7 to 8% in HSE06 and DD-PBE0, while HISS's scattered by 12%. For 24 of bare vacancies, the root mean square difference was 5% in HSE06 and DD-PBE0, 10% in r²SCAN and 14% in HISS. ", "lab_check": "We found no measurement of single hops in a film, or of H⁻'s, so only H⁺'s long-range diffusion was tested. For H⁺ in crystalline In₂O₃, HSE06's diffusivity at 450 °C was 6 times the measured one, within our bar of 30 times, but its activation energy was 44% (0.21 eV) too high, which misses our bar of 25%. In amorphous InGaZnO₄, HSE06's diffusivity (a geometric mean of eight cells) was off from four measured ones by a factor of 12 (from the logarithms' root mean square), within the bar of 30, being about 12 times too low at 100 °C and 19 times too high at 400. Its activation energy was 54% (0.44 eV) over the slope through those four, which misses the bar of 25%, and the other methods' were 46 to 68% over. The search was widened after the first comparison, in which HSE06 had a factor of 14 and 61%. The four are from one study, by way of a later paper's figure, of films rich in H whose ratio we took to be 1:1:1, and don't lie on one line: deuterium's slope up to 200 °C is 0.89 eV, and H's from 300 °C is 1.29. In crystalline ZnO, where we set no bar as measured slopes disagree, HSE06's diffusivity at 300 °C was about 85 times two measured ones, which traps may lower. Models of films' anneals and transistors' drift that were built on like calculations have missed their tests against measurements.", "cell": {"atoms": "In36 Ga24 Zn12 O102", "side_Å": 12.98, "film's_density_g/cm³": 6.15}, "site": "cell 5, site 117, an O that was chosen at random, apart from its cell's others", "charges": [{"charge": "+1", "start": {"hydrogen_is": "a hydroxyl", "hydrogen": [{"nearest_O_Å": 0.999, "next_O_Å": 1.64, "between_those_O_Å": 2.63, "nearest_O's_metals": "In at 2.10 Å (6 O), In at 2.26 Å (6 O)", "Bader_charge_e": 0.61}]}, "search": "19 relaxations at neighbouring places, 36 NEBs and 46 saddles, after pooling with another search in this cell", "hops": [{"hop": "the proton moves to another O", "saddles_on_the_way": 4, "H_moves_Å": [2.36], "film's_change": {"furthest_move": "Ga by 1.28 Å", "move_over_0.5_Å": "1 Ga, 3 O and 2 In", "bonds_broken": "1 Ga–O", "bonds_made": "1 In–O and 3 Ga–O"}, "saddle": {"its_unstable_mode_moves_most": "H", "hydrogen": [{"nearest_O_Å": 1.165, "next_O_Å": 1.38, "between_those_O_Å": 2.53, "nearest_O's_metals": "Ga at 1.94 Å (4 O), Zn at 2.08 Å (5 O), In at 2.20 Å (6 O)", "Bader_charge_e": 0.62}], "atoms_within_3.5_Å_of_the_moving_H_xyz": "H 0.00 0.00 0.00; O 0.02 0.42 -1.09; O -0.16 -0.23 1.35; Zn 0.77 2.16 -0.22; O 2.23 0.94 0.51; O 1.17 -2.15 -0.41; Ga 2.40 -0.87 0.14; In -2.12 0.20 -1.51; O -2.61 0.67 0.49; Ga -1.50 1.11 2.06; O -0.90 2.69 0.75; Ga 1.15 0.51 -2.65; In 1.34 0.54 2.60; Zn -0.34 -3.17 0.27; O -2.96 -1.55 -0.78", "imaginary_wavenumber_cm⁻¹": 973}, "end": {"hydrogen_is": "a hydroxyl", "hydrogen": [{"nearest_O_Å": 0.993, "next_O_Å": 1.76, "between_those_O_Å": 2.73, "nearest_O's_metals": "Ga at 1.94 Å (4 O), Zn at 2.08 Å (5 O), In at 2.30 Å (6 O)", "Bader_charge_e": 0.62}]}, "end_over_the_start_eV": {"r²SCAN": 0.31, "HSE06": 0.31, "DD-PBE0": 0.32, "HISS": 0.4, "HSE06, relaxed": 0.32}, "barrier_eV": {"r²SCAN": 0.79, "HSE06": 0.84, "DD-PBE0": 0.86, "HISS": 1.0, "HSE06, relaxed": 0.85}, "barrier's_range_across_methods": {"eV": 0.22, "percent_of_their_mean": 25}, "zero-point_change_eV": -0.14, "rates": {"100 °C": {"prefactor_THz": 220.0, "log10_of_the_rate_per_second": {"r²SCAN": 3.7, "HSE06": 3.0, "DD-PBE0": 2.7, "HISS": 0.8, "HSE06, relaxed": 2.8}, "range_in_decades": 2.9, "H's_rate_over_D's": 4.6}, "250 °C": {"prefactor_THz": 52.0, "log10_of_the_rate_per_second": {"r²SCAN": 6.2, "HSE06": 5.6, "DD-PBE0": 5.4, "HISS": 4.1, "HSE06, relaxed": 5.5}, "range_in_decades": 2.1, "H's_rate_over_D's": 2.8}, "400 °C": {"prefactor_THz": 27.0, "log10_of_the_rate_per_second": {"r²SCAN": 7.6, "HSE06": 7.1, "DD-PBE0": 7.0, "HISS": 5.9, "HSE06, relaxed": 7.0}, "range_in_decades": 1.6, "H's_rate_over_D's": 2.2}}}, {"hop": "the proton moves to another O", "saddles_on_the_way": 5, "H_moves_Å": [2.07], "film's_change": {"furthest_move": "O by 0.64 Å", "move_over_0.5_Å": "2 O", "bonds_broken": "3 Ga–O", "bonds_made": "1 In–O and 1 Ga–O"}, "saddle": {"its_unstable_mode_moves_most": "H", "hydrogen": [{"nearest_O_Å": 1.198, "next_O_Å": 1.25, "between_those_O_Å": 2.37, "nearest_O's_metals": "In at 2.11 Å (6 O), In at 2.14 Å (5 O), In at 2.27 Å (6 O)", "Bader_charge_e": 0.6}], "atoms_within_3.5_Å_of_the_moving_H_xyz": "H 0.00 0.00 0.00; O -0.86 -0.82 -0.16; O 0.47 1.15 -0.18; In -1.89 0.99 -0.47; Zn 2.16 0.63 -1.13; In -0.43 -1.41 -2.17; O 0.91 0.45 2.50; O 1.38 -2.31 0.78; Ga -0.76 -0.32 2.68; O 1.65 -1.12 -2.04; O -2.11 0.73 1.79; O -1.08 0.73 -2.55; In 1.23 2.30 1.36; In 2.43 -0.93 1.91; In -1.87 -2.72 0.59; O 3.39 -0.52 -0.11; O -1.16 -2.05 2.52", "imaginary_wavenumber_cm⁻¹": 999}, "end": {"hydrogen_is": "a hydroxyl", "hydrogen": [{"nearest_O_Å": 0.991, "next_O_Å": 1.74, "between_those_O_Å": 2.59, "nearest_O's_metals": "Zn at 2.06 Å (5 O), In at 2.10 Å (6 O), In at 2.50 Å (6 O)", "Bader_charge_e": 0.6}]}, "end_over_the_start_eV": {"r²SCAN": 0.72, "HSE06": 0.68, "DD-PBE0": 0.67, "HISS": 0.62, "HSE06, relaxed": 0.68}, "barrier_eV": {"r²SCAN": 0.95, "HSE06": 0.94, "DD-PBE0": 0.94, "HISS": 0.93, "HSE06, relaxed": 0.94}, "barrier's_range_across_methods": {"eV": 0.02, "percent_of_their_mean": 2}, "zero-point_change_eV": -0.11, "rates": {"100 °C": {"prefactor_THz": 550.0, "log10_of_the_rate_per_second": {"r²SCAN": 1.9, "HSE06": 2.1, "DD-PBE0": 2.0, "HISS": 2.1, "HSE06, relaxed": 2.0}, "range_in_decades": 0.2, "H's_rate_over_D's": 4.3}, "250 °C": {"prefactor_THz": 180.0, "log10_of_the_rate_per_second": {"r²SCAN": 5.1, "HSE06": 5.2, "DD-PBE0": 5.2, "HISS": 5.3, "HSE06, relaxed": 5.2}, "range_in_decades": 0.2, "H's_rate_over_D's": 2.8}, "400 °C": {"prefactor_THz": 110.0, "log10_of_the_rate_per_second": {"r²SCAN": 6.9, "HSE06": 7.0, "DD-PBE0": 7.0, "HISS": 7.0, "HSE06, relaxed": 7.0}, "range_in_decades": 0.1, "H's_rate_over_D's": 2.2}}}, {"hop": "the proton moves to another O", "saddles_on_the_way": 4, "H_moves_Å": [2.48], "film's_change": {"furthest_move": "Ga by 1.25 Å", "move_over_0.5_Å": "1 Ga, 4 O and 1 In", "bonds_broken": "1 Ga–O", "bonds_made": "2 Ga–O"}, "saddle": {"its_unstable_mode_moves_most": "H", "hydrogen": [{"nearest_O_Å": 1.076, "next_O_Å": 1.52, "between_those_O_Å": 2.55, "nearest_O's_metals": "Ga at 1.95 Å (4 O), Ga at 2.06 Å (5 O), Zn at 2.13 Å (4 O)", "Bader_charge_e": 0.63}], "atoms_within_3.5_Å_of_the_moving_H_xyz": "H 0.00 0.00 0.00; O 0.62 -0.65 -0.59; O -0.50 0.71 1.25; Ga 2.12 0.53 -0.17; Zn -0.78 -2.15 0.00; O -0.09 1.84 -1.71; O 2.46 -0.02 1.54; O 1.84 2.27 0.27; O -2.12 -1.69 1.33; In 0.99 1.72 2.31; Ga 1.51 -1.22 -2.36; In -2.10 1.42 -1.75; In -1.14 -0.54 2.96; O -2.73 1.93 0.22; O 0.63 -3.16 0.95; O -3.17 -0.26 -1.11; Ga -1.90 2.18 1.90; Zn 0.41 3.40 -0.63; O 3.05 0.02 -1.68", "imaginary_wavenumber_cm⁻¹": 326}, "end": {"hydrogen_is": "a hydroxyl", "hydrogen": [{"nearest_O_Å": 1.037, "next_O_Å": 1.54, "between_those_O_Å": 2.55, "nearest_O's_metals": "Ga at 1.98 Å (5 O), Ga at 1.99 Å (4 O), Zn at 2.10 Å (4 O)", "Bader_charge_e": 0.63}]}, "end_over_the_start_eV": {"r²SCAN": 0.57, "HSE06": 0.53, "DD-PBE0": 0.54, "HISS": 0.6, "HSE06, relaxed": 0.53}, "barrier_eV": {"r²SCAN": 1.03, "HSE06": 0.98, "DD-PBE0": 0.99, "HISS": 0.97, "HSE06, relaxed": 0.99}, "barrier's_range_across_methods": {"eV": 0.06, "percent_of_their_mean": 6}, "zero-point_change_eV": -0.07, "rates": {"100 °C": {"prefactor_THz": 58.0, "log10_of_the_rate_per_second": {"r²SCAN": -0.1, "HSE06": 0.5, "DD-PBE0": 0.5, "HISS": 0.6, "HSE06, relaxed": 0.4}, "range_in_decades": 0.7, "H's_rate_over_D's": 2.2}, "250 °C": {"prefactor_THz": 33.0, "log10_of_the_rate_per_second": {"r²SCAN": 3.6, "HSE06": 4.0, "DD-PBE0": 4.0, "HISS": 4.1, "HSE06, relaxed": 4.0}, "range_in_decades": 0.5, "H's_rate_over_D's": 1.8}, "400 °C": {"prefactor_THz": 24.0, "log10_of_the_rate_per_second": {"r²SCAN": 5.7, "HSE06": 6.0, "DD-PBE0": 6.0, "HISS": 6.1, "HSE06, relaxed": 6.0}, "range_in_decades": 0.4, "H's_rate_over_D's": 1.6}}}]}, {"charge": "−1", "start": {"hydrogen_is": "H on metal", "hydrogen": [{"nearest_O_Å": 2.366, "its_metals": "Ga at 1.73 Å (5 O), Ga at 1.92 Å (4 O)", "Bader_charge_e": -0.5}]}, "search": "22 relaxations at neighbouring places, 11 NEBs and 18 saddles", "ionising": "It can give electrons to the conduction band, as it becomes a hydroxyl. In r²SCAN the lowest such way found has its top 0.96 eV over the start. That is only an upper bound, and has no rate, since the band lies well over its true edge at this k-point.", "hops": [{"hop": "H moves among the metals", "saddles_on_the_way": 1, "H_moves_Å": [1.85], "film's_change": {"furthest_move": "O by 0.91 Å", "move_over_0.5_Å": "6 O", "bonds_broken": "2 In–O, 4 Ga–O and 1 Zn–O", "bonds_made": "3 In–O and 1 Ga–O"}, "saddle": {"its_unstable_mode_moves_most": "H", "hydrogen": [{"nearest_O_Å": 2.513, "its_metals": "Ga at 1.69 Å (4 O), In at 2.36 Å (5 O)", "Bader_charge_e": -0.5}], "atoms_within_3.5_Å_of_the_moving_H_xyz": "H 0.00 0.00 0.00; Ga 0.26 -0.30 -1.65; In -0.08 1.86 1.46; O -1.95 0.71 1.42; O 2.10 -0.13 -1.39; O -0.99 1.05 -2.12; O 1.43 0.48 2.14; O -0.18 -2.17 -1.55; In 2.60 -0.39 0.56; Ga -2.57 -1.01 0.90; O 1.05 2.89 0.00; O -1.32 -1.62 2.36; O 2.11 -2.51 1.06", "imaginary_wavenumber_cm⁻¹": 82}, "end": {"hydrogen_is": "H on metal", "hydrogen": [{"nearest_O_Å": 2.426, "its_metals": "In at 1.94 Å (5 O), In at 2.08 Å (5 O)", "Bader_charge_e": -0.46}]}, "end_over_the_start_eV": {"r²SCAN": 0.04, "HSE06": 0.12, "DD-PBE0": 0.12, "HISS": 0.15, "HSE06, relaxed": 0.11}, "barrier_eV": {"r²SCAN": 0.26, "HSE06": 0.32, "DD-PBE0": 0.32, "HISS": 0.35, "HSE06, relaxed": 0.3}, "barrier's_range_across_methods": {"eV": 0.1, "percent_of_their_mean": 31}, "zero-point_change_eV": -0.04, "rates": {"100 °C": {"prefactor_THz": 60.0, "log10_of_the_rate_per_second": {"r²SCAN": 10.3, "HSE06": 9.5, "DD-PBE0": 9.4, "HISS": 9.0, "HSE06, relaxed": 9.8}, "range_in_decades": 1.3, "H's_rate_over_D's": 1.1}, "250 °C": {"prefactor_THz": 54.0, "log10_of_the_rate_per_second": {"r²SCAN": 11.2, "HSE06": 10.7, "DD-PBE0": 10.6, "HISS": 10.3, "HSE06, relaxed": 10.9}, "range_in_decades": 0.9, "H's_rate_over_D's": 1.0}, "400 °C": {"prefactor_THz": 52.0, "log10_of_the_rate_per_second": {"r²SCAN": 11.8, "HSE06": 11.3, "DD-PBE0": 11.3, "HISS": 11.1, "HSE06, relaxed": 11.5}, "range_in_decades": 0.7, "H's_rate_over_D's": 1.0}}}]}], "note_on_the_runs": "A run of rough relaxations has up to four, with the time of all and the steps of the longest.", "run_times": ["rough r²SCAN relaxations of a search, in our DFT code, 12 runs (175 atoms): 245 to 1,802 s each on 4 vCPUs (AMD EPYC, Intel Xeon).", "rough r²SCAN bands, with their saddles and descents, in our DFT code, 34 runs (175 atoms): 95 to 4,608 s each on 8 vCPUs (AMD EPYC, AMD EPYC 9755, Intel Xeon).", "rough r²SCAN bands, with their saddles and descents, in our DFT code, 13 runs (175 atoms): 139 to 2,126 s each on 4 vCPUs (AMD EPYC, Intel Xeon).", "a rough r²SCAN saddle and its descents, in our DFT code (175 atoms): 328 s on 4 vCPUs (AMD EPYC).", "r²SCAN saddle search and single point, in our DFT code, 5 runs (175 atoms): 269 to 609 s each on 8 vCPUs (AMD EPYC, Intel Xeon).", "single points in HSE06, DD-PBE0, HISS, with the search for lower states, in our DFT code, 7 runs (175 atoms): 42 to 81 s each on one H100.", "HSE06 saddle search and single point, in our DFT code, 4 runs (175 atoms): 30 to 39 s each on one H100.", "r²SCAN relaxation and single point, in our DFT code, 4 runs (175 atoms): 170 to 281 s each on 8 vCPUs (AMD EPYC, Intel Xeon).", "single points in HSE06, DD-PBE0, HISS, with the search for lower states, in our DFT code (175 atoms): 699 s on 16 vCPUs (AMD EPYC).", "HSE06 relaxation and single point, in our DFT code, 4 runs (175 atoms): 25 to 39 s each on one H100.", "the whole cell's rough r²SCAN force constants, by finite differences, in our DFT code, 3 runs (175 atoms): 202 to 249 s each on one H100.", "the whole cell's rough r²SCAN force constants, by finite differences, in our DFT code, 3 runs (175 atoms): 39,759 to 40,649 s each on 4 vCPUs (Intel Xeon)."]}